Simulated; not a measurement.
{"property": "formation energy and charge levels of a defect in a 2D semiconductor or insulator", "host": "monolayer arsenene (buckled honeycomb)", "formula": "As", "defect": "N on a site of As", "symbol": "N_As", "series": ["Atoms on a site of As, in monolayer arsenene, with what is put in changing", "Monolayers with N on the site of an atom, with the host changing"], "method": "Plane-wave PAW DFT in our DFT code, on a free-standing monolayer that repeats only in its plane, with no symmetry and no vibrations. r²SCAN+rVV10 made 67 rough relaxations in a cell of 32 sites at one k-point, from different sites, remade bonds, random moves and net spins, and from the lowest neutral shapes among 120 relaxations in the learned potential PET-MAD and in another. r²SCAN+rVV10 relaxed the lowest few at each charge in the main cell of 72 sites at Γ, and HSE06, which has no dispersion here, relaxed the lowest few of those, and each charge's shape at the next. r²SCAN+rVV10 also tried HSE06's lowest. rev-vdW-DF2 relaxed only r²SCAN+rVV10's lowest, or failing that HSE06's. Each of these three functionals has its own lattice, which is held. Forces were brought under 0.025 eV/Å. The charges from −2 to +2 were tried. The screened hybrid is a single point on HSE06's structure. It is r²SCAN with a share of exact exchange that follows the sheet's calculated screening, from 8% at short range to 100% at long range. Spin–orbit coupling is only in the values that name it, which are single points with any moment along the normal. Each listed charge's lowest state in the main cell was tested by our DFT code's search for lower electronic states. A charged cell is corrected to a lone defect by our own form of the dielectric-slab correction (after Komsa and others, Phys. Rev. X 4, 031044), with r²SCAN+rVV10's static polarisabilities and the far atoms' potentials. The large cell has 162 sites.", "lab_check_and_known_error": "This kind missed its lab check for levels, sites and ionisation energies, and passed it for the type of doping. The levels were measured by tunnelling in Mo and W dichalcogenides on substrates, while these sheets are free, and are themselves uncertain by 0.1 to 0.35 eV. With spin–orbit shifts added, HSE06's one-electron levels missed 21 measured depths by 0.30 eV on average (14% of the gap, against a mark of 10%), mostly by being shallower, and ordered 87% of clearly different pairs rightly. Its charge transition levels missed 12 by 0.29 eV (15%), the screened hybrid's by 0.27 (14%), and both ordered only 55% rightly. HSE06 had the measured type of doping in 24 of 26 cases, and the site, shape or spin in 10 of 14, some of them measured on thicker crystals, and two hosts' ionisation energies missed by 3% on average. Before doubtful measurements were set aside those were 25 of 29, 10 of 15 and, for three hosts, 6%. No formation energy was checked against a measurement. In r²SCAN+rVV10, and mostly in Mo and W dichalcogenides, a cell about twice as large moved formation energies and levels by 0.02 eV on average (under 1% of the mean energy or gap), though a shallow carrier's can move by 0.2. In that functional VASP repeated 49 formation energies to 0.02 eV on average (0.7% of their mean size), and 99 levels to under 0.01 eV (0.3% of the gap). In 59 cases from across this kind, a search with three times the starts found an HSE06 state that was over 0.1 eV lower (4% of a typical gap) at 10 of 195 charges, by up to 0.85 eV, though at none in a Mo or W dichalcogenide.", "definitions": "A defect counts as named while its guests stay near their sites and no other atom leaves its own by most of a bond. Other defects of the same atoms, such as swaps, weren't searched in full. Charge transition levels are thermodynamic, between the lowest shapes and spins found at each charge, and include the weakly screened energy of charging a sheet in vacuum. Of the band gaps, only the screened hybrid's and G₀W₀'s have that energy too, so a level just beyond another method's edge (a negative depth) can be inside a free sheet's gap. The screened hybrid's depths can be a few tenths of an eV too large, as its gap is mostly wider than G₀W₀'s and lacks spin–orbit coupling. A substrate or a dielectric would narrow the gap, and make donors and acceptors shallower. A carrier spreads over the cell if its mean weight on the outer half of the atoms is over 60% of that on all. A charge that is only such a carrier isn't counted, and a method that doesn't hold a charge has no value for its levels. A defect that is positive at mid-gap acts as a donor, and one that is negative as an acceptor, while a neutral one may still be a deep trap. There two charges are given where a level lies within 0.1 eV, and a neutral defect's spread carrier counts as given up. The screening length is 2π times the in-plane polarisability. One-electron levels are Kohn–Sham eigenvalues above that method's valence band, aligned by the far atoms with no charge correction. They're among the ten bands on either side of the last filled one, less those that spread over the cell. Without spin or spin–orbit coupling each holds two electrons. HSE06's solid reservoirs have r²SCAN+rVV10's cells, which are scaled to its own minimum unless they hold layers, chains or molecules. In a limit that is rich in one of the host's elements, the monolayer sets the other's, and no further compound is considered. A method in which the monolayer is unstable against its elements has no such limits. Heights count from the bent sheet, and nearest atoms are in Å from the defect's middle, with z along the normal. Moments are Hirshfeld's. A small v is a vacancy.", "notes": ["At the charge +2, HSE06 didn't hold a further hole at the defect.", "At the charge -2, HSE06 didn't hold a further electron at the defect.", "In the screened hybrid the charge +1 is stable over less than 0.15 eV, which is within the method's error."], "host_values": {"lattice_constants_Å": {"HSE06": [3.566], "r²SCAN+rVV10": [3.562], "rev-vdW-DF2": [3.593]}, "bonds_in_HSE06_Å": {"As–As": [2.47]}, "band_gap_eV": {"HSE06": 2.27, "screened hybrid": 3.08, "r²SCAN+rVV10": 1.92, "rev-vdW-DF2": 1.56, "r²SCAN+rVV10 with spin–orbit coupling": 1.8, "G₀W₀ from r²SCAN, on HSE06's structure": 3.05}, "valence_band_from_the_vacuum_eV": {"HSE06": -5.86, "screened hybrid": -6.29, "r²SCAN+rVV10": -5.67, "rev-vdW-DF2": -5.49, "r²SCAN+rVV10 with spin–orbit coupling": -5.54}, "static_screening_length_in_r²SCAN+rVV10_Å": 25.6}, "formation_energy_when_neutral_eV": {"from N₂ gas and solid As (R-3m)": {"HSE06": 2.03, "r²SCAN+rVV10": 1.73, "rev-vdW-DF2": 1.58, "r²SCAN+rVV10 in the large cell": 1.74}, "with As from the monolayer itself": {"HSE06": 2.01, "r²SCAN+rVV10": 1.82, "rev-vdW-DF2": 1.71}}, "charge_with_the_Fermi_level_at_mid_gap": {"HSE06": "0", "screened hybrid": "0", "r²SCAN+rVV10": "0", "rev-vdW-DF2": "0"}, "charges_stable_within_the_gap": {"HSE06": [0], "screened hybrid": [1, 0, -1]}, "charge_transition_levels": [{"transition": "(+1/0)", "from_the_vacuum_eV": {"HSE06": -6.2, "screened hybrid": -6.23, "r²SCAN+rVV10": -6.14}, "above_the_valence_band_eV": {"HSE06": -0.34, "screened hybrid": 0.06, "r²SCAN+rVV10": -0.48}, "below_the_conduction_band_eV": {"HSE06": 2.62, "screened hybrid": 3.02, "r²SCAN+rVV10": 2.4}}, {"transition": "(0/-1)", "caution": "Some of these results are doubtful; see the notes after them.", "from_the_vacuum_eV": {"HSE06": -3.45, "screened hybrid": -3.5, "r²SCAN+rVV10": -3.58, "r²SCAN+rVV10 with spin–orbit coupling": -3.58, "r²SCAN+rVV10 in the large cell": -3.53}, "above_the_valence_band_eV": {"HSE06": 2.41, "screened hybrid": 2.8, "r²SCAN+rVV10": 2.09, "r²SCAN+rVV10 with spin–orbit coupling": 1.96, "r²SCAN+rVV10 in the large cell": 2.14}, "below_the_conduction_band_eV": {"HSE06": -0.13, "screened hybrid": 0.29, "r²SCAN+rVV10": -0.17, "r²SCAN+rVV10 with spin–orbit coupling": -0.17, "r²SCAN+rVV10 in the large cell": -0.22}, "notes_on_the_results": {"caution": ["The defect overlaps its images, so this value depends on the cell's size. In r²SCAN+rVV10 it moves by +0.22 eV from Γ to the zone's boundary."]}}], "agreement_of_the_methods": "HSE06, r²SCAN+rVV10 and rev-vdW-DF2 agree on the sign of the formation energy from the elements, and span 0.45 eV, or 22% of the largest. HSE06, screened hybrid, r²SCAN+rVV10 and rev-vdW-DF2 agree on its charge at mid-gap. From the vacuum, the 3 functionals' (+1/0) levels span 0.09 eV, or 4% of HSE06's gap. From the vacuum, the 3 functionals' (0/-1) levels span 0.13 eV, or 6% of HSE06's gap.", "states": [{"charge": 1, "method": "HSE06", "net_spin_μB": 1, "structure": "One N lies 0.87 Å inwards from a site of As, with 3 As at 1.94 Å. The sheet bends by 0.1 Å across the cell.", "largest_moments_μB": ["N 0.35", "As 0.08", "As 0.08", "As 0.08", "As 0.06", "As 0.06", "As 0.05"], "Bader_charges_e": ["N -1.27"], "one_electron_levels_in_the_gap_eV": {"HSE06": ["1.76: up, empty, 93% on As, 7% on N", "0.32: down, empty, 73% on As, 27% on N", "1.81: down, empty, 93% on As, 7% on N"]}, "charge_correction_eV": 0.71, "nearest_atoms": ["N 0.00 0.00 -0.31", "As 0.00 1.87 -0.83", "As -1.62 -0.93 -0.84", "As 1.62 -0.93 -0.84", "As -3.46 0.04 0.56", "As 3.46 0.04 0.56", "As -1.77 2.98 0.56", "As 1.70 -3.02 0.55", "As 1.77 2.98 0.56", "As -1.70 -3.02 0.55"]}, {"charge": 0, "method": "HSE06", "net_spin_μB": 0, "structure": "One N lies 0.67 Å inwards from a site of As, with 3 As at 1.95 Å. Around a taken site of As, As–As has closed from 3.57 to 3.12 Å (×2) and As–As has closed from 3.57 to 3.13 Å.", "Bader_charges_e": ["N -1.36"], "one_electron_levels_in_the_gap_eV": {"HSE06": ["2.07: empty, 95% on As, 5% on N"], "r²SCAN+rVV10 with spin–orbit coupling": ["1.56 (×2): empty"]}, "nearest_atoms": ["N 0.00 0.00 -0.07", "As -1.56 -0.91 -0.82", "As 1.56 -0.91 -0.81", "As 0.00 1.80 -0.82", "As 1.69 -2.97 0.62", "As -1.69 -2.97 0.62", "As 3.42 0.02 0.61", "As 1.73 2.95 0.61", "As -1.73 2.95 0.59", "As -3.42 0.02 0.60"]}, {"charge": -1, "method": "HSE06", "net_spin_μB": 1, "structure": "One N lies 0.71 Å inwards from a site of As, with 3 As at 1.96 Å.", "largest_moments_μB": ["As 0.06", "As 0.06", "As 0.06"], "Bader_charges_e": ["N -1.34"], "one_electron_levels_in_the_gap_eV": {"HSE06": ["1.89: up, filled, 95% on As, 5% on N", "0.03: down, filled, 73% on As, 27% on N"], "r²SCAN+rVV10 with spin–orbit coupling": ["0.00: filled", "1.51: filled"]}, "charge_correction_eV": 0.69, "nearest_atoms": ["N 0.00 0.00 -0.10", "As 0.00 1.82 -0.82", "As -1.58 -0.91 -0.81", "As 1.58 -0.91 -0.81", "As 1.70 -2.94 0.63", "As -1.70 2.94 0.63", "As -1.70 -2.94 0.63", "As -3.40 0.00 0.63", "As 3.40 0.00 0.63", "As 1.70 2.94 0.62"]}], "lowest_neutral_shapes_of_the_search": [{"method": "r²SCAN+rVV10, roughly, in the small cell", "above_the_lowest_eV": 0.0, "net_spin_μB": 0, "structure": "One N lies 0.58 Å inwards from a site of As, with 3 As at 1.98 Å. Around a taken site of As, As–As has closed from 3.56 to 3.12 Å (×2)."}, {"method": "r²SCAN+rVV10, roughly, in the small cell", "above_the_lowest_eV": 0.7, "net_spin_μB": 0, "structure": "One As lies 0.35 Å outwards and 1.38 Å sideways from a site of As, with 1 N at 1.89 Å and 2 As at 2.56 Å. From it, that site's other neighbours are 2 As at 3.36 and 3.39 Å. One N lies 0.87 Å inwards from a site of As, with 3 As at 1.89 and 1.92 (×2) Å. A site of As is empty, and around it As–As is 3.77 Å, against 3.56 Å in the perfect sheet. Those two sites are 2.48 Å apart."}, {"method": "r²SCAN+rVV10, roughly, in the small cell", "above_the_lowest_eV": 0.83, "net_spin_μB": 0, "structure": "One As lies 0.26 Å beyond the sheet's outer plane of atoms, with 1 N at 1.91 Å and 2 As at 2.52 and 2.59 Å. One As lies 0.21 Å beyond the sheet's outer plane of atoms, in a hollow, with 3 As at 2.50 (×2) and 2.52 Å. One N lies 0.60 Å inwards and 0.11 Å sideways from a site of As, with 3 As at 1.91 and 1.94 (×2) Å. A site of As is empty. Around a taken site of As, As–As has closed from 3.56 to 3.11 Å. A site of As is empty, and around it As–As is 3.88 Å, against 3.56 Å in the perfect sheet. The sheet bends by 0.2 Å across the cell."}], "run_times": ["r²SCAN+rVV10 single point in our DFT code (32 atoms): 14 s on 4 vCPUs (AMD EPYC).", "r²SCAN+rVV10 rough relaxations of the search, up to eight in turn, in our DFT code, 15 runs (32 atoms): 64 to 1,443 s each on 4 vCPUs (AMD EPYC, Intel Xeon).", "relaxations with a learned potential, and not DFT (32 atoms): 5 s on one shared H100.", "relaxations with the learned potential PET-MAD, and not DFT (32 atoms): 99 s on 16 vCPUs (AMD EPYC).", "r²SCAN+rVV10 single point in our DFT code, 5 runs (72 atoms): 27 to 114 s each on 16 vCPUs (AMD EPYC, Intel Xeon).", "r²SCAN+rVV10 relaxation in our DFT code, 8 runs (72 atoms): 102 to 338 s each on 16 vCPUs (AMD EPYC, Intel Xeon).", "HSE06 single point in our DFT code (72 atoms): 10 s on one H200.", "HSE06 relaxation in our DFT code, 3 runs (72 atoms): 11 to 21 s each on one H200.", "HSE06 relaxation in our DFT code, 2 runs (72 atoms): 292 to 1,520 s each on 16 vCPUs (AMD EPYC, Intel Xeon).", "HSE06 search for a lower electronic state in our DFT code, 3 runs (72 atoms): 848 to 1,196 s each on 16 vCPUs (AMD EPYC).", "r²SCAN+rVV10 search for a lower electronic state in our DFT code, 3 runs (72 atoms): 105 to 179 s each on 16 vCPUs (AMD EPYC, Intel Xeon).", "screened hybrid single point in our DFT code (72 atoms): 25 s on one H100.", "screened hybrid single point with a search for a lower electronic state in our DFT code, in which at least one calculation stopped for want of memory, 2 runs (72 atoms): 1,523 to 2,362 s each on 16 vCPUs (AMD EPYC, Intel Xeon).", "screened hybrid single point with a search for a lower electronic state in our DFT code, 2 runs (72 atoms): 73 to 75 s each on one H200.", "rev-vdW-DF2 single point in our DFT code (72 atoms): 40 s on 16 vCPUs (Intel Xeon).", "rev-vdW-DF2 relaxation with a search for a lower electronic state in our DFT code, 3 runs (72 atoms): 44 to 415 s each on 16 vCPUs (AMD EPYC, Intel Xeon).", "r²SCAN+rVV10 spin–orbit single point in our DFT code (72 atoms): 17 s on one H200.", "r²SCAN+rVV10 spin–orbit single point with a search for a lower electronic state in our DFT code, 3 runs (72 atoms): 88 to 555 s each on 32 vCPUs (Intel Xeon).", "r²SCAN+rVV10 single point in our DFT code (162 atoms): 14 s on one H200.", "r²SCAN+rVV10 relaxation in our DFT code, 3 runs (162 atoms): 183 to 714 s each on 32 vCPUs (AMD EPYC, Intel Xeon).", "screened hybrid single point with a search for a lower electronic state in our DFT code (72 atoms): 870 s on 16 vCPUs (AMD EPYC)."]}